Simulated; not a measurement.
{"formula": "MgIn4S7", "space_group": "P-3m1", "property": "relaxed structure and formation energy", "method": {"name": "r²SCAN+rVV10", "program": "dft", "known_error": "On layered crystals in our tests, it missed measured formation enthalpies by 0.08 eV per atom and volumes by 1.9% on average. Its competing phases and elements may have used one too. Put on one zero, their energies agreed within 0.13 meV per atom in nine of ten, but about one magnetic run in fifty ended in another state."}, "notes": ["A learned potential took the relaxation's first steps, and DFT finished it. No distortion of lower symmetry was looked for, except any that an order of spins or orbitals brings, so the crystal may be unstable against one.", "The hull is built from a list of measured and predicted phases of these elements, in the same method. Most of those were relaxed by a learned potential and then loosely by DFT, which in a few left the potential's cell as it was.", "A label such as In1 counts that element's sites, in the structure's order.", "The formation energy is relative to hcp Mg, fcc In and orthorhombic S₈.", "Our list of phases has no other structure of this formula, so none was compared.", "The gap in r²SCAN+rVV10 is typically 20 to 30% too narrow, by our tests."], "values": {"formation_energy_eV_per_atom": -0.889, "energy_above_hull_meV_per_atom": 48, "cohesive_energy_eV_per_atom": 3.72, "band_gap_eV": 1.21, "gap_is_direct": false, "least_direct_gap_eV": 1.63, "density_g_per_cm3": 4.52, "volume_Å3_per_atom": 21.68, "magnetic_order": "none", "dimensions_of_bonding": 2, "is_polar": false, "nearest_neighbours_Å": {"In–S": 2.51, "Mg–S": 2.63}, "neighbours": {"Mg": "6 S at 2.63 Å [MgS₆ octahedron]", "In1 and In2": "6 S (3 at 2.51 and 3 at 2.82 to 2.83 Å)", "S1": "6 In at 2.82 Å", "S2 and S3": "3 In at 2.51 Å", "S4": "3 Mg at 2.63 Å and 3 In at 2.83 Å"}, "shortest_distances_of_other_pairs_Å": {"Mg–Mg": 3.78, "In–In": 3.78, "Mg–In": 3.93}, "lowest_mixture_of_other_formulas": [{"formula": "MgIn2S4", "space_group": "Fd-3m", "share_of_atoms": 0.583, "formation_energy_eV_per_atom": -1.055, "structure_is_from": "the Materials Project"}, {"formula": "In2S3", "space_group": "I4_1/amd", "share_of_atoms": 0.417, "formation_energy_eV_per_atom": -0.772, "structure_is_from": "the Materials Project"}], "energy_above_that_mixture_meV_per_atom": 48}, "structure": {"cell": {"a": 3.783, "c": 20.984}, "sites": [["Mg", "1a", 0, 0, 0], ["In", "2d", "1/3", "2/3", 0.1555], ["In", "2d", "1/3", "2/3", 0.4152], ["S", "1b", 0, 0, 0.5], ["S", "2c", 0, 0, 0.214], ["S", "2d", "1/3", "2/3", 0.6435], ["S", "2d", "1/3", "2/3", 0.9305]], "relaxed_in": "r²SCAN+rVV10", "before_relaxation": {"source": "a calculated one from the Alexandria database", "space_group": "P-3m1", "cell": {"a": 3.824, "c": 22.145}, "sites": [["Mg", "1a", 0, 0, 0], ["In", "2d", "1/3", "2/3", 0.1484], ["In", "2d", "1/3", "2/3", 0.4185], ["S", "1b", 0, 0, 0.5], ["S", "2c", 0, 0, 0.2041], ["S", "2d", "1/3", "2/3", 0.6375], ["S", "2d", "1/3", "2/3", 0.934]]}}, "notes_on_the_results": {"notes": ["Through its 6 S, Mg shares edges with 6 Mg and 6 In, and corners with 6 In. Through its 6 S, In1 shares edges with 3 Mg and 6 In, and corners with 3 Mg. Through its 6 S, In2 shares edges with 9 In, and corners with 3 In (In–S–In 180°).", "The strongest bonds, judged by their lengths, form layers, and the shortest contact between those is S–S at 3.70 Å.", "No moments survive from a start with parallel spins.", "The band gap is indirect, from a point near k = (0.04, 0.08, 0.05) to M. The least direct gap lies at M. Here k is in the reciprocal axes of the conventional cell."]}, "run_times": {"relaxation_and_ground_state": ["The learned potential PET-MAD, first guess at the structure, which DFT may not use (12 atoms): 11 s on 4 vCPUs (AMD EPYC).", "r²SCAN+rVV10 single point (12 atoms, 36 k-points, spin-polarised): 10 s on 4 vCPUs (AMD EPYC).", "r²SCAN+rVV10 relaxation (12 atoms, 36 k-points, 7 steps): 30 s on 4 vCPUs (AMD EPYC).", "r²SCAN+rVV10 relaxation (12 atoms, 200 k-points, 2 steps): 8 s on 16 vCPUs (AMD EPYC).", "r²SCAN+rVV10 single point with band energies, 3 runs (12 atoms, 36 k-points): from 17 s (bands at 38 k-points) to 24 s (bands at 43 k-points) on 4 vCPUs (AMD EPYC), summing to 62 s.", "Together these used 9.7 vCPU-minutes."]}}